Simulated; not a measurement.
{"material": "amorphous SiO₂/largely crystalline HfO₂ with an oxide layer of 75% Al and 25% Lu", "family": "dipole layers between amorphous silica and largely crystalline hafnia", "design": {"dopant": "Al", "codopant": "Lu", "share": 25}, "added_cations_1e14_per_cm2": {"Al": 5.44, "Lu": 1.81}, "method": "Learned potentials made this structure. NEP89 quenched the two films, and PET-MAD relaxed them, and then, with every mass set to 25 u, melted the middle of the stack at 5000 K, held it at 3200 K for 4.5 ps, cooled it to 1400 K in 9 ps and then to 100 K, and relaxed it. r²SCAN at 500 eV (PAW, Γ point, dipole correction) then relaxed it for up to 12 steps, towards 0.12 eV/Å. Atoms tagged 0 stayed where the potentials put them, and those tagged 2 moved as one body. The undoped stacks' and crystalline oxides' values were calculated beforehand in the DFT code, with the same PAW files. A threshold shift is the vacuum step of a blank, which is the same stack with a layer of HfO₂, less this stack's.", "check_against_measurements": "This method missed its check: for six elements, differences between mean shifts were 0.32 V off, where 0.25 was allowed and predicting no change gives 0.44. That supports a large change's direction, and not its size. The other quantities are unchecked. Measured with Al alone, in other stacks: +40 mV for each 10¹⁴/cm² (Suarez-Segovia et al., IEEE Electron Device Letters), and +0.12 V for 0.56 nm of its oxide (Zheng et al., IEEE Transactions on Electron Devices, 2022). No measured shift was compared for Lu.", "limits": "There is no silicon channel, gate metal or fixed charge, and the layer was put at the interface by hand. The potentials have no explicit long-range electrostatics. PET-MAD's energies favour large dipoles more than r²SCAN's do, so it probably exaggerates differences between layers. The slab's free faces can set its gap. The melt's height is fixed by an assumed volume for each oxide, which the added thickness mostly repeats.", "note": "This is one small glass. Its step scatters from glass to glass by 0.6 to 1.2 V, depending on the layer, so only the mean of many is a prediction. A state's shares are as the DFT code divides it among the atoms, and another division would give other shares.", "zero_of_the_shifts": "The blank only adds HfO₂ to HfO₂, which should shift nothing, yet its vacuum step lies 0.26 ± 0.05 V from that of the stack with no layer, for an unknown cause. So the zero of these shifts is unsure by about that much, and those from the blank were mostly more negative than the measured ones. This layer's mean shift is negative from the blank and positive from the stack with no layer, so the calculation doesn't show which way it moves a threshold.", "threshold_shift_of_all_cells_V": {"mean": -0.041, "standard_error": 0.077, "cells": 127, "mean_from_the_stack_with_no_layer": 0.223}, "r2SCAN": {"vacuum_step_hafnia_less_silica_eV": -1.01, "slab_gap_eV": 4.253, "highest_filled_state_shares": {"O": 0.95, "Si": 0.0, "Hf": 0.05, "Al": 0.0, "Lu": 0.0}, "lowest_empty_state_shares": {"O": 0.38, "Si": 0.0, "Hf": 0.61, "Al": 0.0, "Lu": 0.01}, "threshold_shift_V": -0.895, "largest_force_left_eV_per_angstrom": 0.098, "dopants": {"Al": {"effective_coordination_number": 4.35, "oxygen_bond_angstrom": 1.81, "share_of_its_oxygens_on_Si": 0.35, "share_of_its_oxygens_on_Hf": 0.65}, "Lu": {"effective_coordination_number": 4.16, "oxygen_bond_angstrom": 2.198, "share_of_its_oxygens_on_Si": 0.62, "share_of_its_oxygens_on_Hf": 0.25}}, "Si_O_Si_bridges": 42, "oxygens_on_one_Si": 12, "O_O_bonds": 0}, "structure_from_the_learned_potentials": {"cell_angstrom": [10.5, 10.5, 29.0], "elements": "O O O O O Si O Si O O O O Si O Si O Si O Si O O O O Si O Si Si Si O Si O O O Si O Si Si O Si Si O O Si O O Si O Si O O O O O O O Si Si O O O O Si O O O O O O Si O O Si O Hf O O O O Hf Hf O O Hf O O Hf O O Hf O Hf O O O O O Hf O Hf O O O O O O O Hf O O O Hf Hf Hf O O Hf O Hf Hf O O O Hf Hf Hf O O O O O O Hf Hf Hf O O Hf O O O O O O Hf Al O O O O O Al Al O O Al O O O Lu Al O Al O Lu", "tags": "00010111010101100110000000010110111000000010110111001100010111111011110112222121121122112121222212112222122121122112121222111122211211121111121211111111111111111111", "positions_angstrom": [[1.98, 3.914, 8.085], [7.871, 2.614, 8.203], [5.545, 5.747, 6.707], [5.657, 8.5, 10.838], [4.013, 0.08, 6.127], [0.342, 10.479, 11.978], [3.262, 4.379, 10.667], [1.115, 5.023, 14.172], [9.98, 6.447, 5.325], [0.333, 0.937, 13.274], [4.756, 4.007, 8.474], [6.732, 2.874, 12.349], [0.583, 4.335, 8.814], [7.494, 9.716, 9.522], [2.455, 8.381, 11.637], [0.914, 9.46, 9.064], [7.845, 2.907, 6.588], [9.816, 9.514, 15.041], [2.071, 10.424, 9.659], [8.814, 4.104, 6.067], [8.344, 1.584, 5.752], [6.611, 7.559, 8.384], [1.002, 4.284, 5.671], [5.262, 9.753, 6.743], [1.362, 9.98, 6.551], [8.335, 0.04, 6.275], [10.143, 5.045, 6.166], [8.077, 0.067, 10.748], [5.351, 8.254, 6.119], [8.562, 8.51, 15.053], [9.317, 9.962, 11.588], [2.798, 0.661, 8.378], [6.737, 0.355, 11.707], [3.322, 7.331, 14.263], [4.886, 2.268, 10.659], [9.176, 7.733, 5.964], [5.084, 4.227, 6.905], [10.095, 8.07, 7.26], [2.203, 3.553, 6.497], [0.196, 9.522, 7.616], [6.27, 3.27, 6.337], [4.989, 9.603, 8.33], [5.71, 1.686, 11.965], [9.394, 0.018, 7.53], [8.637, 1.494, 10.378], [4.659, 3.826, 10.082], [2.123, 1.965, 6.192], [2.018, 5.233, 11.234], [4.785, 0.873, 13.056], [5.823, 4.733, 10.732], [6.756, 10.362, 6.614], [8.835, 9.25, 5.346], [1.56, 4.624, 12.653], [3.533, 8.347, 12.886], [10.26, 2.956, 8.987], [2.582, 0.539, 6.779], [6.294, 7.138, 6.837], [3.036, 9.398, 10.5], [7.734, 7.048, 6.156], [2.313, 6.832, 11.242], [8.302, 4.02, 10.436], [7.142, 4.27, 11.549], [7.62, 5.344, 12.571], [7.084, 4.922, 15.189], [1.224, 0.756, 10.795], [10.331, 5.324, 7.768], [4.622, 3.442, 14.645], [0.788, 5.064, 10.21], [8.76, 2.804, 9.504], [8.268, 8.119, 16.624], [3.7, 4.014, 6.089], [6.112, 8.815, 9.323], [9.246, 1.84, 16.191], [1.836, 7.449, 22.147], [5.333, 0.766, 23.675], [0.085, 1.08, 21.848], [5.332, 3.573, 23.613], [3.162, 5.426, 18.864], [8.836, 2.199, 22.142], [5.318, 1.135, 18.293], [1.934, 1.097, 16.011], [1.833, 0.767, 23.67], [3.854, 3.645, 19.544], [8.67, 10.328, 19.72], [5.337, 8.826, 23.621], [5.336, 7.45, 22.152], [3.269, 7.864, 18.008], [5.322, 10.126, 19.68], [3.586, 10.115, 23.246], [8.907, 4.65, 17.19], [0.087, 10.117, 23.244], [5.084, 5.361, 16.62], [3.585, 1.081, 21.855], [8.836, 6.014, 23.672], [5.331, 6.013, 23.675], [7.089, 8.858, 21.67], [1.818, 1.392, 18.151], [0.085, 6.333, 21.853], [0.09, 0.784, 15.254], [1.822, 7.796, 20.1], [1.834, 6.013, 23.668], [3.585, 6.334, 21.852], [1.832, 3.574, 23.608], [7.085, 6.334, 21.86], [1.773, 10.417, 19.77], [3.579, 3.603, 21.658], [0.083, 4.862, 23.237], [5.171, 2.171, 20.012], [0.085, 8.854, 21.667], [6.87, 2.438, 17.724], [8.734, 1.399, 18.162], [3.581, 4.863, 23.239], [5.334, 2.199, 22.146], [9.218, 2.532, 19.743], [0.489, 5.967, 16.853], [7.087, 10.116, 23.251], [1.841, 2.685, 19.932], [1.834, 2.198, 22.139], [7.053, 9.012, 19.556], [1.838, 8.824, 23.616], [8.834, 3.575, 23.611], [0.08, 3.604, 21.654], [1.558, 6.541, 18.448], [4.985, 6.476, 18.3], [10.474, 9.384, 19.602], [0.03, 0.352, 17.963], [7.083, 3.608, 21.66], [7.085, 1.084, 21.861], [8.837, 8.826, 23.624], [7.141, 6.278, 18.17], [5.101, 0.151, 16.137], [7.083, 4.864, 23.244], [6.892, 4.428, 17.269], [3.396, 9.169, 19.661], [5.346, 7.628, 19.988], [8.84, 0.767, 23.672], [9.126, 6.632, 17.974], [0.147, 8.071, 18.147], [3.706, 2.437, 17.861], [0.1, 5.394, 19.33], [7.147, 10.405, 17.815], [3.594, 8.857, 21.665], [8.726, 7.726, 19.833], [8.836, 7.453, 22.152], [6.572, 9.495, 16.384], [3.46, 10.409, 17.968], [1.106, 9.048, 12.219], [1.413, 3.893, 15.301], [3.346, 8.506, 15.346], [5.562, 8.336, 17.247], [5.288, 5.012, 14.9], [3.983, 9.126, 16.804], [5.538, 4.595, 18.993], [8.61, 7.3, 14.062], [0.172, 3.614, 19.675], [4.669, 6.462, 14.114], [0.591, 3.105, 17.858], [7.094, 9.309, 14.686], [5.617, 9.216, 12.794], [0.1, 4.236, 16.535], [9.994, 5.04, 14.385], [8.356, 5.592, 14.097], [1.96, 6.457, 14.335], [3.873, 1.649, 15.001]]}, "structure_after_r2SCAN": {"cell_angstrom": [10.5, 10.5, 29.0], "elements": "O O O O O Si O Si O O O O Si O Si O Si O Si O O O O Si O Si Si Si O Si O O O Si O Si Si O Si Si O O Si O O Si O Si O O O O O O O Si Si O O O O Si O O O O O O Si O O Si O Hf O O O O Hf Hf O O Hf O O Hf O O Hf O Hf O O O O O Hf O Hf O O O O O O O Hf O O O Hf Hf Hf O O Hf O Hf Hf O O O Hf Hf Hf O O O O O O Hf Hf Hf O O Hf O O O O O O Hf Al O O O O O Al Al O O Al O O O Lu Al O Al O Lu", "tags": "00010111010101100110000000010110111000000010110111001100010111111011110112222121121122112121222212112222122121122112121222111122211211121111121211111111111111111111", "positions_angstrom": [[1.98, 3.914, 8.085], [7.871, 2.614, 8.203], [5.545, 5.747, 6.707], [5.701, 8.542, 10.842], [4.013, 0.08, 6.127], [0.35, 10.571, 11.961], [3.337, 4.503, 10.649], [1.341, 5.257, 14.151], [9.98, 6.447, 5.325], [0.395, 1.086, 13.207], [4.756, 4.007, 8.474], [6.853, 2.97, 12.322], [0.583, 4.335, 8.814], [7.516, 9.741, 9.513], [2.459, 8.485, 11.577], [0.914, 9.46, 9.064], [7.845, 2.907, 6.588], [9.986, 9.721, 14.937], [2.045, 10.465, 9.64], [8.814, 4.104, 6.067], [8.344, 1.584, 5.752], [6.611, 7.559, 8.384], [1.002, 4.284, 5.671], [5.262, 9.753, 6.743], [1.362, 9.98, 6.551], [8.335, 0.04, 6.275], [10.143, 5.045, 6.166], [8.09, 0.107, 10.735], [5.351, 8.254, 6.119], [8.718, 8.742, 14.931], [9.323, 10.025, 11.604], [2.798, 0.661, 8.378], [6.748, 0.433, 11.677], [3.513, 7.6, 14.176], [4.962, 2.375, 10.659], [9.176, 7.733, 5.964], [5.084, 4.227, 6.905], [10.095, 8.07, 7.26], [2.203, 3.553, 6.497], [0.196, 9.522, 7.616], [6.27, 3.27, 6.337], [4.989, 9.603, 8.33], [5.796, 1.806, 11.955], [9.394, 0.018, 7.53], [8.638, 1.541, 10.383], [4.728, 3.921, 10.088], [2.123, 1.965, 6.192], [2.076, 5.343, 11.178], [4.86, 1.073, 13.071], [5.894, 4.832, 10.74], [6.756, 10.362, 6.614], [8.835, 9.25, 5.346], [1.672, 4.798, 12.636], [3.566, 8.525, 12.775], [10.26, 2.956, 8.987], [2.582, 0.539, 6.779], [6.294, 7.138, 6.837], [3.052, 9.482, 10.449], [7.734, 7.048, 6.156], [2.331, 6.946, 11.151], [8.345, 4.097, 10.369], [7.24, 4.37, 11.525], [7.818, 5.437, 12.511], [7.268, 5.196, 15.107], [1.2, 0.821, 10.743], [10.331, 5.324, 7.768], [4.792, 3.829, 14.487], [0.833, 5.079, 10.197], [8.761, 2.833, 9.493], [8.411, 8.453, 16.519], [3.7, 4.014, 6.089], [6.131, 8.833, 9.318], [9.371, 2.147, 15.979], [2.03, 7.954, 21.972], [5.528, 1.272, 23.5], [0.28, 1.585, 21.674], [5.527, 4.079, 23.438], [3.35, 5.87, 18.742], [9.031, 2.704, 21.967], [5.531, 1.567, 18.132], [2.092, 1.41, 15.868], [2.028, 1.272, 23.495], [4.008, 4.066, 19.361], [8.887, 10.789, 19.55], [5.532, 9.332, 23.446], [5.531, 7.956, 21.977], [3.461, 8.278, 17.822], [5.545, 10.58, 19.512], [3.781, 10.62, 23.072], [9.076, 5.038, 17.106], [0.282, 10.622, 23.07], [5.275, 5.803, 16.479], [3.78, 1.586, 21.68], [9.03, 6.519, 23.497], [5.525, 6.518, 23.5], [7.284, 9.364, 21.495], [1.998, 1.788, 17.975], [0.28, 6.838, 21.678], [0.223, 1.006, 15.203], [2.007, 8.27, 19.911], [2.028, 6.518, 23.493], [3.78, 6.839, 21.677], [2.026, 4.079, 23.433], [7.279, 6.84, 21.685], [1.97, 10.874, 19.575], [3.773, 4.108, 21.483], [0.277, 5.368, 23.062], [5.336, 2.619, 19.832], [0.28, 9.359, 21.492], [7.087, 2.852, 17.613], [8.961, 1.864, 18.006], [3.776, 5.368, 23.064], [5.529, 2.704, 21.971], [9.378, 2.985, 19.634], [0.67, 6.346, 16.72], [7.281, 10.622, 23.076], [2.019, 3.15, 19.74], [2.029, 2.704, 21.964], [7.27, 9.478, 19.389], [2.033, 9.33, 23.441], [9.028, 4.08, 23.436], [0.275, 4.11, 21.479], [1.755, 6.975, 18.273], [5.18, 6.904, 18.174], [10.679, 9.812, 19.416], [0.216, 0.715, 17.737], [7.278, 4.113, 21.485], [7.28, 1.589, 21.686], [9.032, 9.331, 23.449], [7.329, 6.682, 18.103], [5.326, 0.521, 15.984], [7.278, 5.369, 23.069], [7.067, 4.842, 17.192], [3.612, 9.596, 19.48], [5.502, 8.107, 19.828], [9.035, 1.273, 23.497], [9.318, 7.014, 17.877], [0.324, 8.475, 17.978], [3.884, 2.84, 17.66], [0.304, 5.821, 19.183], [7.384, 10.831, 17.639], [3.788, 9.362, 21.49], [8.933, 8.191, 19.688], [9.031, 7.958, 21.977], [6.804, 9.873, 16.246], [3.673, 10.817, 17.799], [1.119, 9.137, 12.192], [1.685, 4.203, 15.316], [3.606, 8.828, 15.195], [5.777, 8.757, 17.141], [5.497, 5.365, 14.787], [4.21, 9.534, 16.641], [5.703, 5.007, 18.84], [8.785, 7.486, 13.995], [0.335, 4.049, 19.528], [4.927, 6.836, 13.973], [0.626, 3.423, 17.716], [7.268, 9.547, 14.546], [5.663, 9.314, 12.787], [0.235, 4.618, 16.393], [10.204, 5.238, 14.431], [8.56, 5.778, 14.021], [2.194, 6.683, 14.275], [4.03, 2.04, 14.935]]}, "run_times": ["melt and quench of 2 cells with the learned potential PET-MAD, 64 runs (164 atoms): 2,126 to 6,002 s each on 4 vCPUs (AMD EPYC, Intel Xeon).", "r²SCAN relaxation, 128 runs (164 atoms): 113 to 1,000 s each on 16 vCPUs (AMD EPYC, Intel Xeon).", "HSE06 single point, 4 runs (164 atoms): 379 to 558 s each on 16 vCPUs (AMD EPYC)."]}